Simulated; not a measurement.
{"material": "amorphous Sc₀.₉Al₀.₁O₁.₅ on GaN", "family": "amorphous insulators on GaN and silicon carbide", "design": {"channel": "GaN", "host": "Sc", "guest": "Al", "share": 0.1, "nitrogen": 0}, "what": "one periodic stack of amorphous Sc₀.₉Al₀.₁O₁.₅ and GaN(0001), with two interfaces", "formula": "Al5Ga120Sc41H18N120O78", "method": "Quenched from the melt with the learned potential PET-MAD, and partly relaxed in r²SCAN with the channel's inner planes held. The barriers use this stack's line-up, HSE06 edges for the channel, and dielectric-dependent PBE0 edges for the vibrating glass. The channel is two mirrored halves, whose backs are capped with hydrogen and face each other across a gap.", "check_against_measurements": {"summary": "Barriers for holes were compared with 18 photoemission values from three groups, mostly of simple oxides on GaN. A change of insulator within one group's values was 0.63 eV off, against 1.03 eV for predicting no change, but among the metal oxides alone it was hardly better than predicting no change. Barriers for electrons failed the same check (1.6 eV off, no better than no change), and oxynitrides, the interface's own dipole and the other properties are unchecked.", "properties": {"barrier for holes": {"bar": "missed, with an error in a change of 0.63 eV, where 0.5 was allowed and predicting no change gives 1.03", "least_change_taken_as_resolved": "0.65 eV"}}, "failed": {"barrier for electrons": "an error in a change of 1.63 eV, against a bar of 0.50 and 1.60 for predicting no change"}}, "known_limit": "Against 12 measured cases on GaN and SiC, ten of this method's conduction edges were within about 0.8 eV, as often high as low. MgO's was about 3 eV too low, and that of an oxide of Al and Ti 1.5 eV too high. So a change in the barrier for electrons between insulators was no better than predicting none.", "caveats": ["By our own rule, a cell is partly crystallised if its cations' strongest Bragg peak is over half a perfect crystal's. Glassy ones have 0.15 to 0.4 of it, and some lie between.", "The hybrid's gaps of these glasses can miss those of real films by about 2 eV either way. Silica's is 9.9 eV against a measured 8.9 (Afanas'ev and Stesmans, 2000), and MgO's barriers on GaN are 2.3 eV for holes and 0.1 for electrons, against a measured 1.2 and 2.8 (Supardan and colleagues, 2019)."], "quench_ps": 13.8, "partly_crystallised": false, "strongest_bragg_peak_of_the_cations": 0.288, "barriers_ev": {"electrons": 2.151, "holes": 0.654}, "r2scan_gap_at_one_k_point_ev": 2.26, "largest_force_left_ev_angstrom": 0.072, "structure_from_learned_potential": {"lattice_angstrom": [[9.567, 5.524, 0.0], [-9.567, 5.524, 0.0], [0.0, 0.0, 46.953]], "sites_fractional": [["Ga", 0.0075, 0.5091, 0.5999], ["Ga", 0.1761, 0.8394, 0.6001], ["Ga", 0.0052, 0.0029, 0.5895], ["Ga", 0.1696, 0.3416, 0.5988], ["Ga", 0.3382, 0.6711, 0.5996], ["Ga", 0.3426, 0.1731, 0.5963], ["Ga", 0.5053, 0.5047, 0.5978], ["Ga", 0.6716, 0.8363, 0.5971], ["Ga", 0.5088, 0.006, 0.598], ["Ga", 0.6752, 0.3411, 0.5965], ["Ga", 0.8385, 0.6715, 0.5985], ["Ga", 0.836, 0.171, 0.5984], ["N", 0.1731, 0.6723, 0.585], ["N", 0.3399, 0.0038, 0.5845], ["N", 0.172, 0.1738, 0.5845], ["N", 0.3356, 0.5042, 0.5844], ["N", 0.5036, 0.8366, 0.5844], ["N", 0.5078, 0.3409, 0.583], ["N", 0.6725, 0.6713, 0.5839], ["N", 0.8381, 0.0049, 0.5836], ["N", 0.6724, 0.1707, 0.5835], ["N", 0.8424, 0.5075, 0.5839], ["N", 0.0097, 0.8384, 0.5837], ["N", 0.002, 0.3382, 0.5852], ["Ga", 0.1676, 0.667, 0.5432], ["Ga", 0.3339, 0.9995, 0.5427], ["Ga", 0.1695, 0.17, 0.5416], ["Ga", 0.3339, 0.5013, 0.5428], ["Ga", 0.4994, 0.8332, 0.5427], ["Ga", 0.5018, 0.3351, 0.542], ["Ga", 0.6674, 0.6668, 0.5425], ["Ga", 0.8319, 0.0006, 0.5414], ["Ga", 0.6669, 0.1668, 0.5422], ["Ga", 0.8351, 0.5009, 0.5426], ["Ga", 0.0013, 0.8314, 0.5417], ["Ga", 0.0001, 0.3345, 0.5431], ["N", 0.0, 0.5, 0.5286], ["N", 0.1667, 0.8333, 0.5286], ["N", 0.0, 0.0, 0.5286], ["N", 0.1667, 0.3333, 0.5286], ["N", 0.3333, 0.6667, 0.5286], ["N", 0.3333, 0.1667, 0.5286], ["N", 0.5, 0.5, 0.5286], ["N", 0.6667, 0.8333, 0.5286], ["N", 0.5, 0.0, 0.5286], ["N", 0.6667, 0.3333, 0.5286], ["N", 0.8333, 0.6667, 0.5286], ["N", 0.8333, 0.1667, 0.5286], ["Ga", 0.0, 0.5, 0.4869], ["Ga", 0.1667, 0.8333, 0.4869], ["Ga", 0.0, 0.0, 0.4869], ["Ga", 0.1667, 0.3333, 0.4869], ["Ga", 0.3333, 0.6667, 0.4869], ["Ga", 0.3333, 0.1667, 0.4869], ["Ga", 0.5, 0.5, 0.4869], ["Ga", 0.6667, 0.8333, 0.4869], ["Ga", 0.5, 0.0, 0.4869], ["Ga", 0.6667, 0.3333, 0.4869], ["Ga", 0.8333, 0.6667, 0.4869], ["Ga", 0.8333, 0.1667, 0.4869], ["N", 0.1667, 0.6667, 0.4733], ["N", 0.3333, 1.0, 0.4733], ["N", 0.1667, 0.1667, 0.4733], ["N", 0.3333, 0.5, 0.4733], ["N", 0.5, 0.8333, 0.4733], ["N", 0.5, 0.3333, 0.4733], ["N", 0.6667, 0.6667, 0.4733], ["N", 0.8333, 1.0, 0.4733], ["N", 0.6667, 0.1667, 0.4733], ["N", 0.8333, 0.5, 0.4733], ["N", 0.0, 0.8333, 0.4733], ["N", 1.0, 0.3333, 0.4733], ["Ga", 0.1667, 0.6667, 0.4316], ["Ga", 0.3333, 1.0, 0.4316], ["Ga", 0.1667, 0.1667, 0.4316], ["Ga", 0.3333, 0.5, 0.4316], ["Ga", 0.5, 0.8333, 0.4316], ["Ga", 0.5, 0.3333, 0.4316], ["Ga", 0.6667, 0.6667, 0.4316], ["Ga", 0.8333, 1.0, 0.4316], ["Ga", 0.6667, 0.1667, 0.4316], ["Ga", 0.8333, 0.5, 0.4316], ["Ga", 0.0, 0.8333, 0.4316], ["Ga", 1.0, 0.3333, 0.4316], ["N", 0.0, 0.5, 0.418], ["N", 0.1667, 0.8333, 0.418], ["N", 0.0, 0.0, 0.418], ["N", 0.1667, 0.3333, 0.418], ["N", 0.3333, 0.6667, 0.418], ["N", 0.3333, 0.1667, 0.418], ["N", 0.5, 0.5, 0.418], ["N", 0.6667, 0.8333, 0.418], ["N", 0.5, 0.0, 0.418], ["N", 0.6667, 0.3333, 0.418], ["N", 0.8333, 0.6667, 0.418], ["N", 0.8333, 0.1667, 0.418], ["Ga", 0.0, 0.5, 0.3763], ["Ga", 0.1667, 0.8333, 0.3763], ["Ga", 0.0, 0.0, 0.3763], ["Ga", 0.1667, 0.3333, 0.3763], ["Ga", 0.3333, 0.6667, 0.3763], ["Ga", 0.3333, 0.1667, 0.3763], ["Ga", 0.5, 0.5, 0.3763], ["Ga", 0.6667, 0.8333, 0.3763], ["Ga", 0.5, 0.0, 0.3763], ["Ga", 0.6667, 0.3333, 0.3763], ["Ga", 0.8333, 0.6667, 0.3763], ["Ga", 0.8333, 0.1667, 0.3763], ["N", 0.1667, 0.6667, 0.3627], ["N", 0.3333, 1.0, 0.3627], ["N", 0.1667, 0.1667, 0.3627], ["N", 0.3333, 0.5, 0.3627], ["N", 0.5, 0.8333, 0.3627], ["N", 0.5, 0.3333, 0.3627], ["N", 0.6667, 0.6667, 0.3627], ["N", 0.8333, 1.0, 0.3627], ["N", 0.6667, 0.1667, 0.3627], ["N", 0.8333, 0.5, 0.3627], ["N", 0.0, 0.8333, 0.3627], ["N", 1.0, 0.3333, 0.3627], ["H", 0.3333, 1.0, 0.341], ["H", 0.1667, 0.1667, 0.341], ["H", 0.3333, 0.5, 0.341], ["H", 0.5, 0.8333, 0.341], ["H", 0.6667, 0.6667, 0.341], ["H", 0.6667, 0.1667, 0.341], ["H", 0.8333, 0.5, 0.341], ["H", 0.0, 0.8333, 0.341], ["H", 1.0, 0.3333, 0.341], ["Ga", 0.0005, 0.5032, 0.9996], ["Ga", 0.1662, 0.8354, 0.0009], ["Ga", 0.001, 0.002, 0.9998], ["Ga", 0.1671, 0.3338, 0.0069], ["Ga", 0.3328, 0.6708, 0.0015], ["Ga", 0.3371, 0.1681, 0.9974], ["Ga", 0.5037, 0.5014, 0.9999], ["Ga", 0.6678, 0.836, 0.9997], ["Ga", 0.4984, 0.0032, 0.9987], ["Ga", 0.6671, 0.336, 0.999], ["Ga", 0.8326, 0.6706, 0.0003], ["Ga", 0.8309, 0.1655, 0.9987], ["N", 0.1652, 0.6664, 0.0144], ["N", 0.3332, 0.0017, 0.0135], ["N", 0.1708, 0.1683, 0.0132], ["N", 0.335, 0.5022, 0.0134], ["N", 0.5019, 0.8381, 0.0135], ["N", 0.5008, 0.3349, 0.0134], ["N", 0.6669, 0.6702, 0.014], ["N", 0.8337, 0.0025, 0.0136], ["N", 0.6653, 0.1687, 0.013], ["N", 0.8328, 0.5022, 0.0133], ["N", 0.9998, 0.835, 0.0141], ["N", 0.9988, 0.3339, 0.013], ["Ga", 0.1661, 0.6667, 0.0556], ["Ga", 0.3339, 0.0004, 0.0549], ["Ga", 0.1677, 0.1647, 0.0556], ["Ga", 0.3355, 0.5019, 0.056], ["Ga", 0.5013, 0.8352, 0.0551], ["Ga", 0.5002, 0.333, 0.0548], ["Ga", 0.6673, 0.6677, 0.0553], ["Ga", 0.8332, 0.0002, 0.0549], ["Ga", 0.6659, 0.1668, 0.0547], ["Ga", 0.8327, 0.5002, 0.055], ["Ga", 0.9999, 0.8332, 0.0554], ["Ga", 0.9979, 0.3332, 0.0557], ["N", 0.0, 0.5, 0.0689], ["N", 0.1667, 0.8333, 0.0689], ["N", 0.0, 0.0, 0.0689], ["N", 0.1667, 0.3333, 0.0689], ["N", 0.3333, 0.6667, 0.0689], ["N", 0.3333, 0.1667, 0.0689], ["N", 0.5, 0.5, 0.0689], ["N", 0.6667, 0.8333, 0.0689], ["N", 0.5, 0.0, 0.0689], ["N", 0.6667, 0.3333, 0.0689], ["N", 0.8333, 0.6667, 0.0689], ["N", 0.8333, 0.1667, 0.0689], ["Ga", 0.0, 0.5, 0.1106], ["Ga", 0.1667, 0.8333, 0.1106], ["Ga", 0.0, 0.0, 0.1106], ["Ga", 0.1667, 0.3333, 0.1106], ["Ga", 0.3333, 0.6667, 0.1106], ["Ga", 0.3333, 0.1667, 0.1106], ["Ga", 0.5, 0.5, 0.1106], ["Ga", 0.6667, 0.8333, 0.1106], ["Ga", 0.5, 0.0, 0.1106], ["Ga", 0.6667, 0.3333, 0.1106], ["Ga", 0.8333, 0.6667, 0.1106], ["Ga", 0.8333, 0.1667, 0.1106], ["N", 0.1667, 0.6667, 0.1243], ["N", 0.3333, 1.0, 0.1243], ["N", 0.1667, 0.1667, 0.1243], ["N", 0.3333, 0.5, 0.1243], ["N", 0.5, 0.8333, 0.1243], ["N", 0.5, 0.3333, 0.1243], ["N", 0.6667, 0.6667, 0.1243], ["N", 0.8333, 1.0, 0.1243], ["N", 0.6667, 0.1667, 0.1243], ["N", 0.8333, 0.5, 0.1243], ["N", 0.0, 0.8333, 0.1243], ["N", 1.0, 0.3333, 0.1243], ["Ga", 0.1667, 0.6667, 0.1659], ["Ga", 0.3333, 1.0, 0.1659], ["Ga", 0.1667, 0.1667, 0.1659], ["Ga", 0.3333, 0.5, 0.1659], ["Ga", 0.5, 0.8333, 0.1659], ["Ga", 0.5, 0.3333, 0.1659], ["Ga", 0.6667, 0.6667, 0.1659], ["Ga", 0.8333, 1.0, 0.1659], ["Ga", 0.6667, 0.1667, 0.1659], ["Ga", 0.8333, 0.5, 0.1659], ["Ga", 0.0, 0.8333, 0.1659], ["Ga", 1.0, 0.3333, 0.1659], ["N", 0.0, 0.5, 0.1796], ["N", 0.1667, 0.8333, 0.1796], ["N", 0.0, 0.0, 0.1796], ["N", 0.1667, 0.3333, 0.1796], ["N", 0.3333, 0.6667, 0.1796], ["N", 0.3333, 0.1667, 0.1796], ["N", 0.5, 0.5, 0.1796], ["N", 0.6667, 0.8333, 0.1796], ["N", 0.5, 0.0, 0.1796], ["N", 0.6667, 0.3333, 0.1796], ["N", 0.8333, 0.6667, 0.1796], ["N", 0.8333, 0.1667, 0.1796], ["Ga", 0.0, 0.5, 0.2213], ["Ga", 0.1667, 0.8333, 0.2213], ["Ga", 0.0, 0.0, 0.2213], ["Ga", 0.1667, 0.3333, 0.2213], ["Ga", 0.3333, 0.6667, 0.2213], ["Ga", 0.3333, 0.1667, 0.2213], ["Ga", 0.5, 0.5, 0.2213], ["Ga", 0.6667, 0.8333, 0.2213], ["Ga", 0.5, 0.0, 0.2213], ["Ga", 0.6667, 0.3333, 0.2213], ["Ga", 0.8333, 0.6667, 0.2213], ["Ga", 0.8333, 0.1667, 0.2213], ["N", 0.1667, 0.6667, 0.2349], ["N", 0.3333, 1.0, 0.2349], ["N", 0.1667, 0.1667, 0.2349], ["N", 0.3333, 0.5, 0.2349], ["N", 0.5, 0.8333, 0.2349], ["N", 0.5, 0.3333, 0.2349], ["N", 0.6667, 0.6667, 0.2349], ["N", 0.8333, 1.0, 0.2349], ["N", 0.6667, 0.1667, 0.2349], ["N", 0.8333, 0.5, 0.2349], ["N", 0.0, 0.8333, 0.2349], ["N", 1.0, 0.3333, 0.2349], ["H", 0.3333, 1.0, 0.2566], ["H", 0.1667, 0.1667, 0.2566], ["H", 0.3333, 0.5, 0.2566], ["H", 0.5, 0.8333, 0.2566], ["H", 0.6667, 0.6667, 0.2566], ["H", 0.6667, 0.1667, 0.2566], ["H", 0.8333, 0.5, 0.2566], ["H", 0.0, 0.8333, 0.2566], ["H", 1.0, 0.3333, 0.2566], ["Sc", 0.6613, 0.9982, 0.936], ["O", 0.5386, 0.5632, 0.751], ["O", 0.8465, 0.5203, 0.9124], ["O", 0.1519, 0.699, 0.9107], ["O", 0.2493, 0.7472, 0.7869], ["Sc", 0.6532, 0.4429, 0.8684], ["O", 0.9988, 0.5011, 0.8102], ["Sc", 0.8271, 0.568, 0.811], ["O", 0.8202, 0.034, 0.6881], ["O", 0.6923, 0.3372, 0.6352], ["Sc", 0.2027, 0.0265, 0.7029], ["Sc", 0.1997, 0.6859, 0.8281], ["O", 0.3205, 0.5126, 0.9147], ["O", 0.5022, 0.4639, 0.8499], ["Sc", 0.997, 0.6709, 0.9402], ["O", 0.3445, 0.6834, 0.9626], ["Sc", 0.1897, 0.5257, 0.6679], ["O", 0.3446, 0.6769, 0.6399], ["O", 0.9037, 0.9496, 0.8437], ["O", 0.4842, 0.3262, 0.6835], ["O", 0.8407, 0.2607, 0.7537], ["O", 0.5544, 0.3495, 0.9062], ["O", 0.8663, 0.6936, 0.6359], ["O", 0.8333, 0.6802, 0.9601], ["O", 0.7558, 0.3938, 0.8402], ["O", 0.1594, 0.0164, 0.7882], ["O", 0.1608, 0.1663, 0.6798], ["Sc", 0.0064, 0.1869, 0.665], ["Sc", 0.8328, 0.1479, 0.8843], ["Sc", 0.4384, 0.5447, 0.88], ["Sc", 0.0619, 0.8423, 0.7584], ["O", 0.0971, 0.7887, 0.8427], ["O", 0.7868, 0.4739, 0.7736], ["Sc", 0.9873, 0.453, 0.769], ["Sc", 0.0425, 0.9141, 0.822], ["O", 0.6735, 0.995, 0.86], ["Al", 0.679, 0.9937, 0.6555], ["O", 0.6691, 0.838, 0.9595], ["O", 0.0652, 0.0212, 0.7375], ["Sc", 0.5154, 0.1902, 0.7202], ["O", 0.6135, 0.0528, 0.7317], ["Sc", 0.8791, 0.893, 0.7124], ["O", 0.9877, 0.3332, 0.6864], ["Sc", 0.514, 0.1949, 0.9354], ["O", 0.5498, 0.2063, 0.7652], ["Sc", 0.8506, 0.3384, 0.9343], ["O", 0.8055, 0.6464, 0.8576], ["O", 0.8596, 0.7366, 0.7388], ["Sc", 0.5204, 0.1978, 0.6576], ["Sc", 0.3205, 0.8168, 0.9391], ["O", 0.6218, 0.6403, 0.9085], ["Sc", 0.4825, 0.6515, 0.9388], ["O", 0.5238, 0.5212, 0.9613], ["Sc", 0.3342, 0.3303, 0.6595], ["Sc", 0.81, 0.1849, 0.7128], ["O", 0.8117, 0.1668, 0.9601], ["Sc", 0.6683, 0.5129, 0.934], ["O", 0.8856, 0.5441, 0.6884], ["O", 0.6399, 0.5573, 0.8016], ["O", 0.0137, 0.8663, 0.688], ["O", 0.9394, 0.8042, 0.9051], ["Al", 0.2225, 0.146, 0.7606], ["Sc", 0.5264, 0.5028, 0.7089], ["O", 0.0241, 0.5194, 0.6398], ["O", 0.9879, 0.5028, 0.9604], ["Sc", 0.8369, 0.553, 0.7291], ["Sc", 0.0044, 0.7171, 0.6625], ["O", 0.657, 0.8064, 0.8048], ["Sc", 0.7671, 0.0143, 0.8241], ["O", 0.6726, 0.8503, 0.6361], ["O", 0.978, 0.3288, 0.9048], ["O", 0.3882, 0.0394, 0.6863], ["O", 0.4932, 0.0014, 0.9579], ["O", 0.629, 0.4107, 0.7281], ["Sc", 0.8619, 0.8711, 0.9381], ["O", 0.3675, 0.172, 0.9596], ["O", 0.0014, 0.0024, 0.9617], ["Sc", 0.1547, 0.5222, 0.8964], ["O", 0.8037, 0.9715, 0.9077], ["Sc", 0.5266, 0.6808, 0.6598], ["O", 0.4346, 0.7488, 0.7498], ["O", 0.1703, 0.4936, 0.7532], ["O", 0.1658, 0.8184, 0.962], ["O", 0.3652, 0.1946, 0.6345], ["Sc", 0.9852, 0.6803, 0.8782], ["Al", 0.5546, 0.6267, 0.8237], ["Sc", 0.4618, 0.8226, 0.7935], ["O", 0.6913, 0.2312, 0.6885], ["O", 0.6425, 0.0326, 0.7943], ["O", 0.7497, 0.8952, 0.7443], ["O", 0.2197, 0.8838, 0.7335], ["Al", 0.9165, 0.3932, 0.8404], ["O", 0.3359, 0.1739, 0.7316], ["Sc", 0.3443, 0.5099, 0.7686], ["O", 0.024, 0.625, 0.7477], ["Sc", 0.5652, 0.3943, 0.7701], ["O", 0.5839, 0.7221, 0.8578], ["O", 0.8299, 0.1472, 0.6381], ["Sc", 0.7241, 0.7381, 0.7708], ["Sc", 0.8482, 0.386, 0.6633], ["O", 0.5334, 0.0191, 0.638], ["O", 0.1911, 0.8382, 0.6393], ["O", 0.5383, 0.8714, 0.6797], ["Sc", 0.2338, 0.7103, 0.7396], ["O", 0.4925, 0.5126, 0.6364], ["O", 0.3202, 0.3187, 0.7744], ["Sc", 0.5837, 0.8533, 0.7215], ["O", 0.4813, 0.8351, 0.913], ["O", 0.8945, 0.2259, 0.843], ["Al", 0.6641, 0.1404, 0.7659], ["O", 0.6898, 0.165, 0.9113], ["Sc", 0.7867, 0.8119, 0.8759], ["Sc", 0.3532, 0.8591, 0.6653], ["O", 0.2274, 0.6913, 0.6914], ["O", 0.6732, 0.3448, 0.9587], ["O", 0.1629, 0.3418, 0.6387], ["O", 0.9145, 0.7693, 0.7946], ["O", 0.0318, 0.5304, 0.8636], ["O", 0.3975, 0.8477, 0.8331], ["O", 0.6417, 0.7039, 0.6966], ["Sc", 0.4834, 0.8309, 0.8676], ["O", 0.4002, 0.6072, 0.8061], ["O", 0.3602, 0.5041, 0.6849], ["O", 0.3071, 0.616, 0.8656]]}, "structure_after_r2scan": {"lattice_angstrom": [[9.567, 5.524, 0.0], [-9.567, 5.524, 0.0], [0.0, 0.0, 46.953]], "sites_fractional": [["Ga", 0.0022, 0.5028, 0.5998], ["Ga", 0.1711, 0.8333, 0.6], ["Ga", 0.0018, 0.9984, 0.5899], ["Ga", 0.1648, 0.3361, 0.5987], ["Ga", 0.3332, 0.6652, 0.5995], ["Ga", 0.3383, 0.1676, 0.5961], ["Ga", 0.5003, 0.4988, 0.5977], ["Ga", 0.667, 0.8304, 0.5972], ["Ga", 0.5041, 0.0, 0.5983], ["Ga", 0.6702, 0.3351, 0.5967], ["Ga", 0.8337, 0.6653, 0.5983], ["Ga", 0.8309, 0.1648, 0.5984], ["N", 0.1682, 0.6665, 0.5849], ["N", 0.3359, 0.9983, 0.5844], ["N", 0.1684, 0.1694, 0.5842], ["N", 0.3312, 0.4991, 0.5842], ["N", 0.4995, 0.8314, 0.5843], ["N", 0.5038, 0.3356, 0.583], ["N", 0.668, 0.6659, 0.5838], ["N", 0.8341, 0.9994, 0.5836], ["N", 0.6678, 0.1651, 0.5835], ["N", 0.8376, 0.5012, 0.5839], ["N", 0.0053, 0.8333, 0.5838], ["N", 0.9972, 0.3325, 0.5851], ["Ga", 0.1669, 0.6662, 0.5433], ["Ga", 0.3337, 0.9988, 0.5428], ["Ga", 0.1688, 0.1695, 0.5417], ["Ga", 0.3332, 0.5006, 0.5428], ["Ga", 0.4988, 0.8327, 0.5428], ["Ga", 0.5015, 0.3347, 0.5421], ["Ga", 0.6667, 0.6661, 0.5426], ["Ga", 0.8314, 0.0001, 0.5416], ["Ga", 0.6663, 0.1662, 0.5424], ["Ga", 0.8344, 0.4999, 0.5427], ["Ga", 0.001, 0.8309, 0.5419], ["Ga", 0.9994, 0.3339, 0.5432], ["N", 0.0, 0.5, 0.5286], ["N", 0.1667, 0.8333, 0.5286], ["N", 0.0, 0.0, 0.5286], ["N", 0.1667, 0.3333, 0.5286], ["N", 0.3333, 0.6667, 0.5286], ["N", 0.3333, 0.1667, 0.5286], ["N", 0.5, 0.5, 0.5286], ["N", 0.6667, 0.8333, 0.5286], ["N", 0.5, 0.0, 0.5286], ["N", 0.6667, 0.3333, 0.5286], ["N", 0.8333, 0.6667, 0.5286], ["N", 0.8333, 0.1667, 0.5286], ["Ga", 0.0, 0.5, 0.4869], ["Ga", 0.1667, 0.8333, 0.4869], ["Ga", 0.0, 0.0, 0.4869], ["Ga", 0.1667, 0.3333, 0.4869], ["Ga", 0.3333, 0.6667, 0.4869], ["Ga", 0.3333, 0.1667, 0.4869], ["Ga", 0.5, 0.5, 0.4869], ["Ga", 0.6667, 0.8333, 0.4869], ["Ga", 0.5, 0.0, 0.4869], ["Ga", 0.6667, 0.3333, 0.4869], ["Ga", 0.8333, 0.6667, 0.4869], ["Ga", 0.8333, 0.1667, 0.4869], ["N", 0.1667, 0.6667, 0.4733], ["N", 0.3333, 1.0, 0.4733], ["N", 0.1667, 0.1667, 0.4733], ["N", 0.3333, 0.5, 0.4733], ["N", 0.5, 0.8333, 0.4733], ["N", 0.5, 0.3333, 0.4733], ["N", 0.6667, 0.6667, 0.4733], ["N", 0.8333, 1.0, 0.4733], ["N", 0.6667, 0.1667, 0.4733], ["N", 0.8333, 0.5, 0.4733], ["N", 0.0, 0.8333, 0.4733], ["N", 1.0, 0.3333, 0.4733], ["Ga", 0.1667, 0.6667, 0.4316], ["Ga", 0.3333, 1.0, 0.4316], ["Ga", 0.1667, 0.1667, 0.4316], ["Ga", 0.3333, 0.5, 0.4316], ["Ga", 0.5, 0.8333, 0.4316], ["Ga", 0.5, 0.3333, 0.4316], ["Ga", 0.6667, 0.6667, 0.4316], ["Ga", 0.8333, 1.0, 0.4316], ["Ga", 0.6667, 0.1667, 0.4316], ["Ga", 0.8333, 0.5, 0.4316], ["Ga", 0.0, 0.8333, 0.4316], ["Ga", 1.0, 0.3333, 0.4316], ["N", 0.0, 0.5, 0.418], ["N", 0.1667, 0.8333, 0.418], ["N", 0.0, 0.0, 0.418], ["N", 0.1667, 0.3333, 0.418], ["N", 0.3333, 0.6667, 0.418], ["N", 0.3333, 0.1667, 0.418], ["N", 0.5, 0.5, 0.418], ["N", 0.6667, 0.8333, 0.418], ["N", 0.5, 0.0, 0.418], ["N", 0.6667, 0.3333, 0.418], ["N", 0.8333, 0.6667, 0.418], ["N", 0.8333, 0.1667, 0.418], ["Ga", 0.0, 0.5, 0.3763], ["Ga", 0.1667, 0.8333, 0.3763], ["Ga", 0.0, 0.0, 0.3763], ["Ga", 0.1667, 0.3333, 0.3763], ["Ga", 0.3333, 0.6667, 0.3763], ["Ga", 0.3333, 0.1667, 0.3763], ["Ga", 0.5, 0.5, 0.3763], ["Ga", 0.6667, 0.8333, 0.3763], ["Ga", 0.5, 0.0, 0.3763], ["Ga", 0.6667, 0.3333, 0.3763], ["Ga", 0.8333, 0.6667, 0.3763], ["Ga", 0.8333, 0.1667, 0.3763], ["N", 0.1667, 0.6667, 0.3627], ["N", 0.3333, 1.0, 0.3627], ["N", 0.1667, 0.1667, 0.3627], ["N", 0.3333, 0.5, 0.3627], ["N", 0.5, 0.8333, 0.3627], ["N", 0.5, 0.3333, 0.3627], ["N", 0.6667, 0.6667, 0.3627], ["N", 0.8333, 1.0, 0.3627], ["N", 0.6667, 0.1667, 0.3627], ["N", 0.8333, 0.5, 0.3627], ["N", 0.0, 0.8333, 0.3627], ["N", 1.0, 0.3333, 0.3627], ["H", 0.3333, 1.0, 0.341], ["H", 0.1667, 0.1667, 0.341], ["H", 0.3333, 0.5, 0.341], ["H", 0.5, 0.8333, 0.341], ["H", 0.6667, 0.6667, 0.341], ["H", 0.6667, 0.1667, 0.341], ["H", 0.8333, 0.5, 0.341], ["H", 0.0, 0.8333, 0.341], ["H", 1.0, 0.3333, 0.341], ["Ga", 0.9977, 0.5002, 0.9993], ["Ga", 0.1631, 0.8326, 0.0006], ["Ga", 0.998, 0.9993, 0.9993], ["Ga", 0.1652, 0.3319, 0.0064], ["Ga", 0.3303, 0.6681, 0.0017], ["Ga", 0.3347, 0.1659, 0.9974], ["Ga", 0.5016, 0.4989, 0.0001], ["Ga", 0.6651, 0.8331, 0.9996], ["Ga", 0.4951, 0.0, 0.9986], ["Ga", 0.6646, 0.3334, 0.999], ["Ga", 0.8301, 0.6679, 0.0001], ["Ga", 0.8273, 0.1619, 0.9986], ["N", 0.1625, 0.6639, 0.0144], ["N", 0.3305, 0.9989, 0.0134], ["N", 0.168, 0.1659, 0.0131], ["N", 0.3332, 0.5001, 0.0136], ["N", 0.4997, 0.8359, 0.0135], ["N", 0.4988, 0.3325, 0.0135], ["N", 0.6649, 0.6679, 0.0141], ["N", 0.8312, 0.9999, 0.0136], ["N", 0.6624, 0.166, 0.013], ["N", 0.8307, 0.5, 0.0132], ["N", 0.9974, 0.8327, 0.014], ["N", 0.9964, 0.3311, 0.0128], ["Ga", 0.1656, 0.6665, 0.0554], ["Ga", 0.3335, 1.0, 0.0548], ["Ga", 0.1673, 0.1645, 0.0554], ["Ga", 0.3352, 0.5014, 0.0559], ["Ga", 0.5011, 0.8351, 0.055], ["Ga", 0.5001, 0.3328, 0.0548], ["Ga", 0.6671, 0.6675, 0.0552], ["Ga", 0.8328, 0.9999, 0.0548], ["Ga", 0.6654, 0.1664, 0.0546], ["Ga", 0.8323, 0.5, 0.0548], ["Ga", 0.9995, 0.8329, 0.0552], ["Ga", 0.9975, 0.333, 0.0555], ["N", 0.0, 0.5, 0.0689], ["N", 0.1667, 0.8333, 0.0689], ["N", 0.0, 0.0, 0.0689], ["N", 0.1667, 0.3333, 0.0689], ["N", 0.3333, 0.6667, 0.0689], ["N", 0.3333, 0.1667, 0.0689], ["N", 0.5, 0.5, 0.0689], ["N", 0.6667, 0.8333, 0.0689], ["N", 0.5, 0.0, 0.0689], ["N", 0.6667, 0.3333, 0.0689], ["N", 0.8333, 0.6667, 0.0689], ["N", 0.8333, 0.1667, 0.0689], ["Ga", 0.0, 0.5, 0.1106], ["Ga", 0.1667, 0.8333, 0.1106], ["Ga", 0.0, 0.0, 0.1106], ["Ga", 0.1667, 0.3333, 0.1106], ["Ga", 0.3333, 0.6667, 0.1106], ["Ga", 0.3333, 0.1667, 0.1106], ["Ga", 0.5, 0.5, 0.1106], ["Ga", 0.6667, 0.8333, 0.1106], ["Ga", 0.5, 0.0, 0.1106], ["Ga", 0.6667, 0.3333, 0.1106], ["Ga", 0.8333, 0.6667, 0.1106], ["Ga", 0.8333, 0.1667, 0.1106], ["N", 0.1667, 0.6667, 0.1243], ["N", 0.3333, 1.0, 0.1243], ["N", 0.1667, 0.1667, 0.1243], ["N", 0.3333, 0.5, 0.1243], ["N", 0.5, 0.8333, 0.1243], ["N", 0.5, 0.3333, 0.1243], ["N", 0.6667, 0.6667, 0.1243], ["N", 0.8333, 1.0, 0.1243], ["N", 0.6667, 0.1667, 0.1243], ["N", 0.8333, 0.5, 0.1243], ["N", 0.0, 0.8333, 0.1243], ["N", 1.0, 0.3333, 0.1243], ["Ga", 0.1667, 0.6667, 0.1659], ["Ga", 0.3333, 1.0, 0.1659], ["Ga", 0.1667, 0.1667, 0.1659], ["Ga", 0.3333, 0.5, 0.1659], ["Ga", 0.5, 0.8333, 0.1659], ["Ga", 0.5, 0.3333, 0.1659], ["Ga", 0.6667, 0.6667, 0.1659], ["Ga", 0.8333, 1.0, 0.1659], ["Ga", 0.6667, 0.1667, 0.1659], ["Ga", 0.8333, 0.5, 0.1659], ["Ga", 0.0, 0.8333, 0.1659], ["Ga", 1.0, 0.3333, 0.1659], ["N", 0.0, 0.5, 0.1796], ["N", 0.1667, 0.8333, 0.1796], ["N", 0.0, 0.0, 0.1796], ["N", 0.1667, 0.3333, 0.1796], ["N", 0.3333, 0.6667, 0.1796], ["N", 0.3333, 0.1667, 0.1796], ["N", 0.5, 0.5, 0.1796], ["N", 0.6667, 0.8333, 0.1796], ["N", 0.5, 0.0, 0.1796], ["N", 0.6667, 0.3333, 0.1796], ["N", 0.8333, 0.6667, 0.1796], ["N", 0.8333, 0.1667, 0.1796], ["Ga", 0.0, 0.5, 0.2213], ["Ga", 0.1667, 0.8333, 0.2213], ["Ga", 0.0, 0.0, 0.2213], ["Ga", 0.1667, 0.3333, 0.2213], ["Ga", 0.3333, 0.6667, 0.2213], ["Ga", 0.3333, 0.1667, 0.2213], ["Ga", 0.5, 0.5, 0.2213], ["Ga", 0.6667, 0.8333, 0.2213], ["Ga", 0.5, 0.0, 0.2213], ["Ga", 0.6667, 0.3333, 0.2213], ["Ga", 0.8333, 0.6667, 0.2213], ["Ga", 0.8333, 0.1667, 0.2213], ["N", 0.1667, 0.6667, 0.2349], ["N", 0.3333, 1.0, 0.2349], ["N", 0.1667, 0.1667, 0.2349], ["N", 0.3333, 0.5, 0.2349], ["N", 0.5, 0.8333, 0.2349], ["N", 0.5, 0.3333, 0.2349], ["N", 0.6667, 0.6667, 0.2349], ["N", 0.8333, 1.0, 0.2349], ["N", 0.6667, 0.1667, 0.2349], ["N", 0.8333, 0.5, 0.2349], ["N", 0.0, 0.8333, 0.2349], ["N", 1.0, 0.3333, 0.2349], ["H", 0.3333, 1.0, 0.2566], ["H", 0.1667, 0.1667, 0.2566], ["H", 0.3333, 0.5, 0.2566], ["H", 0.5, 0.8333, 0.2566], ["H", 0.6667, 0.6667, 0.2566], ["H", 0.6667, 0.1667, 0.2566], ["H", 0.8333, 0.5, 0.2566], ["H", 0.0, 0.8333, 0.2566], ["H", 1.0, 0.3333, 0.2566], ["Sc", 0.6501, 0.9868, 0.9361], ["O", 0.5176, 0.5438, 0.7509], ["O", 0.8357, 0.5074, 0.9128], ["O", 0.1412, 0.687, 0.9106], ["O", 0.2273, 0.7233, 0.7871], ["Sc", 0.635, 0.4228, 0.8682], ["O", 0.9794, 0.4825, 0.8104], ["Sc", 0.8073, 0.5466, 0.8106], ["O", 0.8035, 0.0183, 0.6873], ["O", 0.6793, 0.3228, 0.6352], ["Sc", 0.1828, 0.008, 0.7024], ["Sc", 0.1792, 0.6663, 0.8279], ["O", 0.3077, 0.4994, 0.9156], ["O", 0.4843, 0.4452, 0.8502], ["Sc", 0.9871, 0.6607, 0.9399], ["O", 0.336, 0.6751, 0.9629], ["Sc", 0.1767, 0.5106, 0.6674], ["O", 0.3331, 0.6638, 0.6396], ["O", 0.881, 0.9276, 0.8433], ["O", 0.4685, 0.3111, 0.6834], ["O", 0.8231, 0.2426, 0.7537], ["O", 0.5432, 0.3383, 0.9067], ["O", 0.8557, 0.6778, 0.6357], ["O", 0.8255, 0.6724, 0.9601], ["O", 0.739, 0.3744, 0.8404], ["O", 0.1379, 0.9946, 0.7876], ["O", 0.1466, 0.15, 0.6785], ["Sc", 0.9913, 0.1715, 0.6648], ["Sc", 0.8168, 0.1321, 0.8841], ["Sc", 0.4222, 0.5267, 0.8803], ["Sc", 0.0402, 0.821, 0.7579], ["O", 0.0767, 0.7707, 0.8424], ["O", 0.7672, 0.4527, 0.7734], ["Sc", 0.9696, 0.4341, 0.7692], ["Sc", 0.0201, 0.8931, 0.8214], ["O", 0.6541, 0.9775, 0.8604], ["Al", 0.6673, 0.9796, 0.6559], ["O", 0.6611, 0.8294, 0.9596], ["O", 0.0459, 0.9995, 0.7368], ["Sc", 0.4966, 0.17, 0.7204], ["O", 0.5986, 0.0369, 0.7314], ["Sc", 0.8531, 0.8638, 0.7112], ["O", 0.973, 0.3174, 0.6861], ["Sc", 0.5054, 0.1857, 0.9357], ["O", 0.5306, 0.1856, 0.765], ["Sc", 0.84, 0.3274, 0.9342], ["O", 0.7867, 0.6263, 0.8582], ["O", 0.8373, 0.7126, 0.7383], ["Sc", 0.5071, 0.1838, 0.6579], ["Sc", 0.3099, 0.8054, 0.939], ["O", 0.6084, 0.6281, 0.9086], ["Sc", 0.4714, 0.6405, 0.9387], ["O", 0.5168, 0.5138, 0.9615], ["Sc", 0.3206, 0.3158, 0.6592], ["Sc", 0.7957, 0.1694, 0.7127], ["O", 0.8012, 0.1566, 0.9602], ["Sc", 0.6588, 0.5034, 0.9339], ["O", 0.8699, 0.5277, 0.6883], ["O", 0.6194, 0.5354, 0.8018], ["O", 0.9958, 0.8479, 0.6873], ["O", 0.9244, 0.788, 0.9052], ["Al", 0.2024, 0.1239, 0.7601], ["Sc", 0.5107, 0.4869, 0.7089], ["O", 0.0124, 0.5063, 0.6397], ["O", 0.979, 0.4932, 0.9604], ["Sc", 0.8169, 0.5294, 0.7291], ["Sc", 0.9928, 0.6998, 0.6625], ["O", 0.6353, 0.785, 0.8048], ["Sc", 0.7459, 0.9942, 0.8244], ["O", 0.661, 0.8376, 0.636], ["O", 0.9639, 0.3139, 0.9047], ["O", 0.3717, 0.0229, 0.6861], ["O", 0.4832, 0.992, 0.9579], ["O", 0.6082, 0.3903, 0.7283], ["Sc", 0.853, 0.8624, 0.9379], ["O", 0.3598, 0.1671, 0.9597], ["O", 0.9926, 0.9951, 0.9614], ["Sc", 0.1412, 0.5071, 0.8967], ["O", 0.7901, 0.9586, 0.9077], ["Sc", 0.5149, 0.6668, 0.6598], ["O", 0.4141, 0.7314, 0.7497], ["O", 0.151, 0.4726, 0.7529], ["O", 0.1562, 0.809, 0.9619], ["O", 0.3541, 0.1823, 0.6342], ["Sc", 0.9687, 0.6638, 0.8781], ["Al", 0.5346, 0.6058, 0.8237], ["Sc", 0.4412, 0.801, 0.7936], ["O", 0.6767, 0.2156, 0.6883], ["O", 0.6233, 0.0119, 0.7939], ["O", 0.7299, 0.873, 0.7439], ["O", 0.1986, 0.8622, 0.7332], ["Al", 0.9002, 0.3758, 0.8408], ["O", 0.3161, 0.1537, 0.7311], ["Sc", 0.3231, 0.4872, 0.7688], ["O", 0.0045, 0.6043, 0.7476], ["Sc", 0.544, 0.3731, 0.7701], ["O", 0.5661, 0.7035, 0.8577], ["O", 0.8186, 0.1339, 0.6377], ["Sc", 0.7031, 0.7168, 0.7708], ["Sc", 0.8348, 0.3712, 0.6633], ["O", 0.5225, 0.0058, 0.6382], ["O", 0.18, 0.825, 0.639], ["O", 0.5241, 0.8545, 0.6797], ["Sc", 0.2132, 0.6895, 0.7391], ["O", 0.4803, 0.4999, 0.636], ["O", 0.3008, 0.2963, 0.774], ["Sc", 0.5641, 0.8379, 0.722], ["O", 0.47, 0.8211, 0.9135], ["O", 0.8771, 0.2078, 0.843], ["Al", 0.6467, 0.1222, 0.7659], ["O", 0.6766, 0.1535, 0.9116], ["Sc", 0.7681, 0.7919, 0.876], ["Sc", 0.3405, 0.8447, 0.6652], ["O", 0.2099, 0.6758, 0.6906], ["O", 0.6648, 0.3368, 0.9588], ["O", 0.1501, 0.329, 0.6383], ["O", 0.8926, 0.7472, 0.7943], ["O", 0.0159, 0.5138, 0.8637], ["O", 0.3782, 0.826, 0.8332], ["O", 0.6307, 0.6875, 0.6962], ["Sc", 0.4651, 0.8116, 0.8678], ["O", 0.3803, 0.5855, 0.8061], ["O", 0.3477, 0.4909, 0.6844], ["O", 0.2911, 0.5962, 0.8661]]}, "definitions": "The barrier for holes is the channel's valence edge less the insulator's, and that for electrons is the insulator's conduction edge less the channel's. By our own rule, the glass's valence edge passes over one filled level for every 20 anions, which in oxides usually puts it 0.2 to 0.7 eV under the highest, and with nitrogen can put it further. Its conduction edge passes over up to as many empty levels that are spread over fewer than ten atoms.", "run_times": ["r²SCAN and HSE06 on the channel's crystal (4 atoms): 11 s on 16 vCPUs (Intel Xeon).", "melt, quench and vibrations of the glass with PET-MAD, 6 runs (105 atoms): 1,690 to 1,758 s each on 4 vCPUs (AMD EPYC).", "r²SCAN relaxation of the glass in the DFT code, 6 runs (105 atoms): 90 to 302 s each on 16 vCPUs (AMD EPYC, Intel Xeon).", "levels of the glass in the DFT code, once with HSE06 and twice with dielectric-dependent PBE0, 6 runs (105 atoms): 228 to 776 s each on 16 vCPUs (AMD EPYC, Intel Xeon).", "melt and quench of the insulator on the channel with PET-MAD, 10 runs (292 atoms): 810 to 1,954 s each on 16 vCPUs (AMD EPYC, Intel Xeon).", "r²SCAN relaxation of the stack in the DFT code, 10 runs (382 atoms): 311 to 629 s each on 16 vCPUs (AMD EPYC, Intel Xeon)."]}